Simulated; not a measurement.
{"formula": "PdSnTe", "space_group": "Pbca", "property": "orbital make-up of the electronic states", "method": {"name": "r²SCAN, with Löwdin's projections of the states", "program": "our DFT code", "known_error": "In our tests on 61 crystals, our DFT code and VASP agreed within 0.05 eV on a centre and 1 point on a share nine times in ten, but another choice of orbitals often changes a share by 10 to 60% of itself, and typically moves a centre by 0.1 eV, or by 0.3 for an early metal's d and 0.7 for a metal's p."}, "notes": ["Our DFT code projects the states on free atoms' orbitals, made orthogonal by Löwdin's method, and our own script averages over energy, so counts and shares are approximate.", "A shell's centre is the mean energy of the middle 80% of its filled states, over all its element's atoms, and its marks are the means around their 10% and 90% points. Its count includes its share of the bonds, so a formally empty shell has one too.", "Energies are from the Fermi level, and states are counted down to −12 eV, or −17 for Sn 5s, Sn 5p, Te 5s and Te 5p. A shell may have gaps between its marks, so its centre is a mean and needn't be a level. Weight in a distant band can pull a mark far out, and the centre too.", "Densities of states are of both spins, and are converged to about 5%, except beside narrow peaks and in dips. Those at the Fermi level are averaged over about 0.1 eV, so beside a steep edge they take in its tail.", "The rest of the states lies in shells that aren't named, such as most elements' outer s, or in no orbital, as between the atoms. Most metals' empty p shells aren't projected on, so their neighbours' counts and shares take in part of that weight.", "These states are calculated without spin–orbit coupling, which would split Sn 5p and Te 5p."], "structure": {"cell": {"a": 6.615, "b": 6.662, "c": 13.059}, "sites": [["Pd", "8c", 0.0041, 0.179, 0.1272], ["Sn", "8c", 0.1403, 0.6796, 0.564], ["Te", "8c", 0.1261, 0.0558, 0.3225]], "relaxed_in": "r²SCAN", "starting_structure": "a calculated one from the Alexandria database"}, "values": {"filled_shells": {"Pd 4d": {"electrons_per_atom": 9.2, "centre_eV": -3.57, "lower_mark_eV": -5.1, "upper_mark_eV": -2.2}, "Sn 5s": {"electrons_per_atom": 1.5, "centre_eV": -7.15, "lower_mark_eV": -9.1, "upper_mark_eV": -2.6}, "Sn 5p": {"electrons_per_atom": 2.3, "centre_eV": -3.11, "lower_mark_eV": null, "upper_mark_eV": -0.8}, "Te 5s": {"electrons_per_atom": 1.8, "centre_eV": -11.54, "lower_mark_eV": -12.5, "upper_mark_eV": -6.3}, "Te 5p": {"electrons_per_atom": 4.2, "centre_eV": -3.12, "lower_mark_eV": -5.7, "upper_mark_eV": -0.8}}, "states_at_the_fermi_level_per_eV_per_atom": 0.16, "mean_states_per_eV_per_atom_in_ranges_from_the_fermi_level": {"−1.5 to 0 eV": 0.51, "−0.3 to 0 eV": 0.27, "0 to 0.3 eV": 0.076, "0 to 1.5 eV": 0.33}, "shares_at_the_fermi_level_percent": {"Te 5p": 48, "Pd 4d": 21, "Sn 5p": 16, "Sn 5s": 9, "Te 5s": 2, "the rest": 4}, "states_at_the_fermi_level_per_eV_per_atom_of_its_element": {"Pd 4d": 0.099, "Sn 5s": 0.042, "Sn 5p": 0.076, "Te 5s": 0.009, "Te 5p": 0.23}}, "ground_state": {"method": "r²SCAN", "program": "our DFT code", "energy_above_hull_meV_per_atom": 0, "magnetic_order": "none"}, "notes_on_the_results": {"notes": ["Part of Sn 5p lies far down, among the s bands, which pull its lower mark down to −7.7 eV, so that isn't given as a value.", "Within 1.5 eV of the Fermi level the density of states, per eV and atom and averaged over about 0.1 eV, is highest (0.76) at −1.05 eV. Within 1.5 eV of the Fermi level it is lowest (0.070) at +0.15 eV.", "The remaining notes are on the crystal's structure and ground state.", "An estimate puts this formula's other structure higher. It rests on a stored DFT result in our DFT code's r²SCAN+rVV10, shifted by a fit to the scale of our DFT code's r²SCAN. Only the shift depends on a structure that a learned potential relaxed."]}, "run_times": {"this_property": ["Our DFT code, r²SCAN single point with density of states (24 atoms, 108 k-points, 500-point k-mesh for the density of states): 2.8 min on 16 vCPUs (Intel Xeon)."]}}